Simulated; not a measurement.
{"material": "amorphous Zn₀.₈Ta₀.₂O₁.₃ on monolayer WS₂", "family": "amorphous insulators on monolayer channels", "design": {"channel": "WS2", "host": "Zn", "guest": "Ta", "share": 0.2, "nitrogen": 0}, "what": "one periodic stack of amorphous Zn₀.₈Ta₀.₂O₁.₃ and monolayer WS₂, with two interfaces", "formula": "Ta12W12Zn48H8O82S24", "method": "A stack is periodic, with one perfect trigonal prismatic sheet of 12 formula units between the two faces of a film of the insulator. The film was melted and quenched alone by the learned potential PET-MAD, with every mass set to 25 u, and four hydrogens on each face, which extra anions balance (two H₂O in an oxide). Restraints kept it within 21 Å, the anions apart, and each hydrogen on an anion near its face. That potential, with D3's dispersion, laid the sheet on the film and set the stack's height. Then r²SCAN+rVV10 relaxed its atoms for up to about eight steps at Γ, and r²SCAN at one other k-point lined up the sheet and the film's middle by the potentials at their atoms. The insulator's edges are medians over 6 cells of the glass alone, which PET-MAD quenched and r²SCAN relaxed. They are from PBE0 with 1/ε∞ of exact exchange, in one snapshot of PET-MAD's zero-point and 300 K vibrations. The sheet is cut from the 2H crystal, as r²SCAN+rVV10 relaxes that. Its edges are the free sheet's in HSE06, each moved as spin–orbit coupling moves r²SCAN's. The code is our DFT code, but for the crystal, the spin–orbit shifts and the glass's ε∞, which are VASP's.", "check_against_measurements": {"summary": "This method failed its check, against 20 barriers for holes by photoemission on MoS₂ and WS₂ of one or more layers. A change of insulator was 1.31 eV off (root mean square), where 0.5 was allowed and predicting no change gives 1.28. The values were 1.0 eV off, and the worst, one each of TiO₂ and ZnO, 2.5 eV. Three changes of channel on silica were 0.95 eV off, against 0.57. Six conduction edges by internal photoemission were from 0.4 eV too low to 1.4 eV too high. These figures are from before hydrogen was tethered to the anions in the melt. The channel's gap, which the barrier for electrons subtracts, is unchecked, as are the density, the permittivity and the bonds.", "properties": {}}, "caveats": ["The barriers rest on the dipoles of the film's faces, which the potential and the assumed amount of hydrogen set, and the standard errors leave that out. The potential feels no long-range field, and nothing keeps a film unpolarised. So a stack's barriers are for the film's middle, between faces whose own can differ by 2 eV. An insulator that is grown on a sheet may meet it quite differently, and its screening of the sheet's gap isn't included.", "A stack has a gap if r²SCAN gives it over 0.3 eV at its one k-point. The others are averaged in, and the mean is unsound if they are the majority.", "By our own rule, a cell is partly crystallised if its cations' strongest Bragg peak is over half a perfect crystal's. Glassy ones have 0.15 to 0.4 of it, and some lie between.", "The hybrid's gaps of these glasses can miss those of real films by about 2 eV either way. Silica's is 9.9 eV against a measured 8.9 (Afanas'ev and Stesmans, 2000).", "The quick quench leaves defects in some films, such as molecules of water, or silicon with under four anions."], "this_stack": {"electron_barrier_ev": 1.028, "hole_barrier_ev": 1.148, "r2scan_gap_at_one_k_point_ev": 2.145}, "mean_of_all_stacks": {"electron_barrier_ev": 0.797, "hole_barrier_ev": 1.379, "percent_with_a_gap": 100.0}, "partly_crystallised": false, "strongest_bragg_peak_of_the_cations": 0.407, "closest_pair_across_without_hydrogen": {"atoms": "S–Zn", "angstrom": 2.85}, "hydrogens_on_no_anion": 0, "quench_ps": 16.2, "structure_from_learned_potential": {"lattice_angstrom": [[10.97, 0.0, 0.0], [-5.485, 9.5, 0.0], [0.0, 0.0, 24.793]], "sites_fractional": [["W", 0.1455, 0.673, 0.0701], ["S", 0.8119, 0.3403, 0.0073], ["S", 0.8096, 0.3383, 0.133], ["W", 0.3098, 0.0039, 0.0684], ["S", 0.9785, 0.6732, 0.0071], ["S", 0.9775, 0.6735, 0.1331], ["W", 0.1438, 0.1715, 0.0687], ["S", 0.8125, 0.8405, 0.0065], ["S", 0.8093, 0.8385, 0.1325], ["W", 0.3109, 0.5073, 0.0685], ["S", 0.977, 0.1744, 0.0078], ["S", 0.9785, 0.1727, 0.1328], ["W", 0.4776, 0.8391, 0.0692], ["S", 0.1429, 0.5061, 0.0063], ["S", 0.1458, 0.5067, 0.1332], ["W", 0.4784, 0.341, 0.0672], ["S", 0.1431, 0.0042, 0.0055], ["S", 0.1463, 0.0074, 0.1322], ["W", 0.6443, 0.6724, 0.0689], ["S", 0.3097, 0.3391, 0.0049], ["S", 0.3103, 0.3395, 0.1295], ["W", 0.8112, 0.0057, 0.0702], ["S", 0.4788, 0.6736, 0.0055], ["S", 0.4778, 0.6723, 0.1322], ["W", 0.6454, 0.1722, 0.0689], ["S", 0.3109, 0.8374, 0.0061], ["S", 0.3125, 0.8412, 0.1326], ["W", 0.8105, 0.506, 0.0699], ["S", 0.478, 0.1708, 0.0056], ["S", 0.4767, 0.174, 0.1296], ["W", 0.9779, 0.84, 0.0699], ["S", 0.6468, 0.5075, 0.0054], ["S", 0.6422, 0.505, 0.1319], ["W", 0.9784, 0.3408, 0.0704], ["S", 0.6468, 0.0056, 0.0069], ["S", 0.6435, 0.006, 0.1325], ["Ta", 0.6462, 0.5972, 0.7134], ["O", 0.9763, 0.389, 0.2741], ["O", 0.6844, 0.0093, 0.5646], ["O", 0.8171, 0.5286, 0.5717], ["O", 0.2207, 0.5759, 0.3611], ["Ta", 0.2652, 0.8249, 0.6359], ["O", 0.6233, 0.3818, 0.7018], ["O", 0.1779, 0.2684, 0.5598], ["Zn", 0.1704, 0.0363, 0.5928], ["O", 0.4194, 0.1687, 0.7703], ["Ta", 0.9794, 0.6353, 0.527], ["Zn", 0.4659, 0.2375, 0.284], ["O", 0.9652, 0.8561, 0.8358], ["O", 0.9849, 0.9862, 0.7415], ["Zn", 0.2407, 0.5256, 0.4939], ["O", 0.2666, 0.0699, 0.2953], ["O", 0.8094, 0.6219, 0.7547], ["Zn", 0.2277, 0.1212, 0.3664], ["O", 0.7726, 0.9797, 0.8144], ["O", 0.8023, 0.5481, 0.2656], ["O", 0.181, 0.1179, 0.8386], ["O", 0.7824, 0.1358, 0.4437], ["O", 0.2545, 0.4968, 0.614], ["Zn", 0.5327, 0.3795, 0.4996], ["Zn", 0.2604, 0.8872, 0.2983], ["O", 0.9846, 0.2447, 0.3715], ["Zn", 0.0349, 0.1257, 0.6869], ["Zn", 0.5616, 0.7894, 0.5631], ["O", 0.9528, 0.0626, 0.4995], ["O", 0.7566, 0.8568, 0.438], ["O", 0.9566, 0.8832, 0.2406], ["O", 0.2681, 0.2848, 0.7456], ["O", 0.54, 0.6413, 0.3703], ["O", 0.2948, 0.3254, 0.3518], ["Zn", 0.4939, 0.2251, 0.5946], ["O", 0.7561, 0.3165, 0.7797], ["O", 0.7547, 0.6935, 0.6527], ["O", 0.2907, 0.4102, 0.8355], ["Ta", 0.1681, 0.3858, 0.7607], ["O", 0.1469, 0.6503, 0.4811], ["O", 0.4276, 0.3615, 0.2403], ["Zn", 0.8717, 0.8482, 0.5063], ["Zn", 0.6356, 0.0733, 0.4982], ["O", 0.8274, 0.9971, 0.3395], ["O", 0.4433, 0.887, 0.3247], ["Zn", 0.4659, 0.1134, 0.9039], ["Zn", 0.0094, 0.8385, 0.3978], ["O", 0.8892, 0.2937, 0.8924], ["Zn", 0.7725, 0.3313, 0.558], ["O", 0.1266, 0.8741, 0.6495], ["O", 0.1951, 0.6529, 0.6803], ["Zn", 0.5926, 0.0086, 0.6368], ["Zn", 0.4369, 0.8705, 0.8607], ["O", 0.328, 0.5678, 0.2671], ["O", 0.9483, 0.3154, 0.5852], ["Zn", 0.68, 0.5875, 0.5842], ["Zn", 0.462, 0.3546, 0.395], ["Zn", 0.6932, 0.4427, 0.7951], ["Zn", 0.4022, 0.9679, 0.3877], ["Zn", 0.1112, 0.0558, 0.2555], ["O", 0.0953, 0.621, 0.5864], ["O", 0.9096, 0.4248, 0.6795], ["Zn", 0.4776, 0.6191, 0.8049], ["O", 0.426, 0.6778, 0.4991], ["O", 0.1423, 0.7255, 0.2582], ["O", 0.7009, 0.0964, 0.707], ["Ta", 0.664, 0.61, 0.3259], ["Zn", 0.7691, 0.0832, 0.8868], ["O", 0.9854, 0.0318, 0.6191], ["Zn", 0.6321, 0.9308, 0.7584], ["Ta", 0.0737, 0.4637, 0.6307], ["Ta", 0.9071, 0.1996, 0.2977], ["O", 0.9286, 0.0532, 0.8968], ["O", 0.1697, 0.8321, 0.774], ["Zn", 0.3958, 0.6309, 0.6731], ["Ta", 0.3612, 0.2651, 0.8184], ["Zn", 0.1562, 0.9057, 0.8498], ["O", 0.505, 0.1072, 0.2461], ["O", 0.0801, 0.2101, 0.2661], ["O", 0.84, 0.71, 0.3562], ["O", 0.9351, 0.7163, 0.4624], ["Zn", 0.9191, 0.3452, 0.819], ["Zn", 0.9831, 0.794, 0.7584], ["O", 0.1139, 0.3537, 0.4619], ["O", 0.0909, 0.4978, 0.791], ["O", 0.775, 0.0553, 0.2461], ["O", 0.6568, 0.2244, 0.6254], ["Zn", 0.9202, 0.3408, 0.4345], ["O", 0.2197, 0.066, 0.5154], ["O", 0.3258, 0.1899, 0.633], ["Zn", 0.1153, 0.6474, 0.4], ["O", 0.4696, 0.2772, 0.8775], ["O", 0.5861, 0.039, 0.8943], ["Ta", 0.1621, 0.1995, 0.4934], ["Zn", 0.9737, 0.7224, 0.2438], ["O", 0.4651, 0.7087, 0.8685], ["O", 0.3066, 0.929, 0.8888], ["Zn", 0.3857, 0.0907, 0.4795], ["Zn", 0.4168, 0.6985, 0.3371], ["Zn", 0.7916, 0.8919, 0.257], ["Zn", 0.6052, 0.0328, 0.2859], ["O", 0.1821, 0.8413, 0.377], ["Zn", 0.5866, 0.6714, 0.4567], ["O", 0.6829, 0.7251, 0.5352], ["O", 0.3309, 0.5722, 0.7484], ["Ta", 0.871, 0.0381, 0.4131], ["O", 0.4001, 0.1443, 0.4016], ["O", 0.9194, 0.4883, 0.3835], ["Zn", 0.2739, 0.3665, 0.2769], ["Zn", 0.1833, 0.3919, 0.3855], ["O", 0.6179, 0.7376, 0.7432], ["O", 0.0189, 0.2277, 0.8001], ["O", 0.4375, 0.8619, 0.7807], ["Zn", 0.3646, 0.9784, 0.7529], ["O", 0.4671, 0.7952, 0.6286], ["Zn", 0.9357, 0.832, 0.6306], ["O", 0.6214, 0.5061, 0.4412], ["Zn", 0.8024, 0.5327, 0.4269], ["O", 0.7407, 0.2102, 0.3218], ["Zn", 0.4107, 0.2697, 0.701], ["O", 0.472, 0.4967, 0.6739], ["O", 0.344, 0.3222, 0.4635], ["O", 0.9861, 0.8037, 0.5568], ["Ta", 0.9618, 0.023, 0.8166], ["O", 0.5914, 0.4065, 0.3305], ["O", 0.0594, 0.0443, 0.411], ["O", 0.3197, 0.8911, 0.566], ["O", 0.0807, 0.3256, 0.6907], ["O", 0.4046, 0.9762, 0.6752], ["O", 0.534, 0.4693, 0.7902], ["Zn", 0.3418, 0.379, 0.6082], ["O", 0.4574, 0.9608, 0.4606], ["O", 0.876, 0.4406, 0.4907], ["Zn", 0.2265, 0.6896, 0.7626], ["O", 0.5679, 0.2177, 0.5201], ["O", 0.5124, 0.413, 0.5725], ["Zn", 0.3362, 0.8005, 0.5022], ["O", 0.6511, 0.699, 0.2652], ["Zn", 0.8941, 0.109, 0.5708], ["Zn", 0.1449, 0.5645, 0.2832], ["Ta", 0.7334, 0.2881, 0.6999], ["Zn", 0.8193, 0.4123, 0.3157], ["H", 0.7423, 0.5012, 0.2351], ["H", 0.4059, 0.3362, 0.203], ["H", 0.5392, 0.1376, 0.21], ["H", 0.3815, 0.6036, 0.2341], ["H", 0.8396, 0.3305, 0.9125], ["H", 0.497, 0.6938, 0.9028], ["H", 0.2465, 0.4115, 0.8688], ["H", 0.0033, 0.1197, 0.9194]]}, "structure_after_r2scan": {"lattice_angstrom": [[10.97, 0.0, 0.0], [-5.485, 9.5, 0.0], [0.0, 0.0, 24.793]], "sites_fractional": [["W", 0.1194, 0.697, 0.0729], ["S", 0.7855, 0.3633, 0.0094], ["S", 0.7852, 0.3634, 0.136], ["W", 0.2852, 0.029, 0.0717], ["S", 0.9528, 0.6973, 0.0093], ["S", 0.9517, 0.6967, 0.1357], ["W", 0.1184, 0.1969, 0.0714], ["S", 0.7856, 0.864, 0.0092], ["S", 0.7851, 0.863, 0.136], ["W", 0.2847, 0.5307, 0.0716], ["S", 0.9507, 0.1972, 0.0094], ["S", 0.9534, 0.1971, 0.136], ["W", 0.452, 0.8641, 0.073], ["S", 0.1176, 0.5305, 0.0089], ["S", 0.1196, 0.5303, 0.1361], ["W", 0.452, 0.3639, 0.0705], ["S", 0.1181, 0.0289, 0.0085], ["S", 0.1204, 0.0321, 0.1351], ["W", 0.6192, 0.697, 0.0723], ["S", 0.2844, 0.364, 0.0076], ["S", 0.2845, 0.3638, 0.1337], ["W", 0.7857, 0.0301, 0.0731], ["S", 0.4528, 0.6986, 0.0091], ["S", 0.4518, 0.696, 0.1356], ["W", 0.619, 0.196, 0.0725], ["S", 0.2854, 0.8618, 0.0092], ["S", 0.2855, 0.8645, 0.1364], ["W", 0.7849, 0.5301, 0.0722], ["S", 0.4527, 0.1943, 0.0081], ["S", 0.4508, 0.1971, 0.1339], ["W", 0.952, 0.8638, 0.0726], ["S", 0.6201, 0.5317, 0.0081], ["S", 0.6174, 0.529, 0.135], ["W", 0.9526, 0.3638, 0.0728], ["S", 0.6194, 0.0295, 0.0102], ["S", 0.6191, 0.0299, 0.1363], ["Ta", 0.6498, 0.5873, 0.7093], ["O", 0.9773, 0.3868, 0.2743], ["O", 0.6941, 0.0049, 0.565], ["O", 0.8218, 0.5247, 0.571], ["O", 0.2271, 0.5742, 0.3625], ["Ta", 0.2688, 0.8148, 0.635], ["O", 0.629, 0.379, 0.7003], ["O", 0.1814, 0.2505, 0.561], ["Zn", 0.1709, 0.0152, 0.5861], ["O", 0.4244, 0.1578, 0.7678], ["Ta", 0.9862, 0.6332, 0.5273], ["Zn", 0.4698, 0.236, 0.2845], ["O", 0.9674, 0.8441, 0.8368], ["O", 0.9977, 0.9698, 0.7408], ["Zn", 0.2438, 0.5159, 0.5099], ["O", 0.2741, 0.0646, 0.2934], ["O", 0.8077, 0.6133, 0.7542], ["Zn", 0.2348, 0.118, 0.3654], ["O", 0.7782, 0.9677, 0.8132], ["O", 0.8031, 0.5428, 0.2664], ["O", 0.1838, 0.1054, 0.8365], ["O", 0.7923, 0.1355, 0.4448], ["O", 0.2528, 0.4974, 0.5912], ["Zn", 0.5387, 0.3762, 0.4995], ["Zn", 0.2577, 0.8778, 0.3003], ["O", 0.9931, 0.2445, 0.3722], ["Zn", 0.1124, 0.112, 0.6858], ["Zn", 0.567, 0.7837, 0.5611], ["O", 0.9599, 0.057, 0.5], ["O", 0.76, 0.855, 0.4374], ["O", 0.96, 0.8839, 0.2418], ["O", 0.2586, 0.2554, 0.7397], ["O", 0.5458, 0.6399, 0.3699], ["O", 0.2998, 0.3219, 0.352], ["Zn", 0.4888, 0.2132, 0.5933], ["O", 0.7545, 0.3035, 0.7775], ["O", 0.7581, 0.6854, 0.6503], ["O", 0.2871, 0.3897, 0.8323], ["Ta", 0.1732, 0.3761, 0.756], ["O", 0.1514, 0.6433, 0.4845], ["O", 0.4273, 0.3576, 0.2405], ["Zn", 0.8769, 0.8437, 0.5059], ["Zn", 0.644, 0.0685, 0.4987], ["O", 0.8357, 0.9962, 0.3397], ["O", 0.4463, 0.8847, 0.3221], ["Zn", 0.4721, 0.0966, 0.8976], ["Zn", 0.0172, 0.8363, 0.3981], ["O", 0.8855, 0.2886, 0.8892], ["Zn", 0.7752, 0.3264, 0.5572], ["O", 0.1304, 0.8617, 0.6522], ["O", 0.2145, 0.6418, 0.6781], ["Zn", 0.5972, 0.0008, 0.6352], ["Zn", 0.4425, 0.8527, 0.859], ["O", 0.3302, 0.567, 0.2678], ["O", 0.9488, 0.3094, 0.5827], ["Zn", 0.6816, 0.5787, 0.5815], ["Zn", 0.4687, 0.3535, 0.395], ["Zn", 0.6924, 0.4306, 0.7912], ["Zn", 0.4146, 0.9678, 0.3863], ["Zn", 0.1178, 0.0567, 0.2555], ["O", 0.0938, 0.6213, 0.59], ["O", 0.915, 0.4091, 0.678], ["Zn", 0.4874, 0.6082, 0.805], ["O", 0.434, 0.6752, 0.4976], ["O", 0.14, 0.7189, 0.2586], ["O", 0.7048, 0.0871, 0.7056], ["Ta", 0.6703, 0.6081, 0.3259], ["Zn", 0.7782, 0.0773, 0.8841], ["O", 0.0002, 0.0268, 0.6219], ["Zn", 0.6388, 0.9233, 0.7567], ["Ta", 0.0821, 0.4561, 0.6267], ["Ta", 0.9127, 0.1998, 0.2987], ["O", 0.9421, 0.0559, 0.8946], ["O", 0.1736, 0.8183, 0.7735], ["Zn", 0.4148, 0.6414, 0.6789], ["Ta", 0.3649, 0.2517, 0.8166], ["Zn", 0.1585, 0.8909, 0.8491], ["O", 0.5374, 0.1354, 0.2412], ["O", 0.0843, 0.2093, 0.2656], ["O", 0.8482, 0.7112, 0.3546], ["O", 0.9417, 0.7154, 0.4629], ["Zn", 0.9209, 0.3311, 0.8146], ["Zn", 0.987, 0.7801, 0.7581], ["O", 0.1268, 0.3525, 0.4646], ["O", 0.0907, 0.4831, 0.7854], ["O", 0.7786, 0.0554, 0.2474], ["O", 0.6542, 0.2177, 0.625], ["Zn", 0.9304, 0.3401, 0.4347], ["O", 0.2286, 0.0602, 0.5111], ["O", 0.3174, 0.1742, 0.6341], ["Zn", 0.1229, 0.6436, 0.4032], ["O", 0.4686, 0.2583, 0.8762], ["O", 0.5921, 0.0219, 0.8938], ["Ta", 0.1679, 0.1953, 0.4923], ["Zn", 0.9727, 0.7224, 0.2503], ["O", 0.4758, 0.6942, 0.8692], ["O", 0.3116, 0.912, 0.8862], ["Zn", 0.3955, 0.0889, 0.4763], ["Zn", 0.4214, 0.696, 0.3367], ["Zn", 0.7966, 0.8927, 0.2632], ["Zn", 0.6077, 0.0349, 0.2855], ["O", 0.1901, 0.838, 0.3788], ["Zn", 0.5897, 0.6687, 0.4555], ["O", 0.6899, 0.72, 0.5344], ["O", 0.3393, 0.5604, 0.751], ["Ta", 0.878, 0.0358, 0.4138], ["O", 0.4099, 0.1425, 0.3985], ["O", 0.9271, 0.4878, 0.3838], ["Zn", 0.2765, 0.3662, 0.2779], ["Zn", 0.1943, 0.3927, 0.3887], ["O", 0.6192, 0.7267, 0.7401], ["O", 0.0198, 0.2154, 0.7934], ["O", 0.4426, 0.8495, 0.7791], ["Zn", 0.3684, 0.966, 0.7516], ["O", 0.4752, 0.7887, 0.6274], ["Zn", 0.9409, 0.8266, 0.6317], ["O", 0.6285, 0.5041, 0.4413], ["Zn", 0.8089, 0.5277, 0.4286], ["O", 0.7453, 0.2067, 0.3247], ["Zn", 0.4216, 0.2622, 0.6989], ["O", 0.4696, 0.4909, 0.6712], ["O", 0.3525, 0.3161, 0.4633], ["O", 0.9974, 0.806, 0.5572], ["Ta", 0.9677, 0.0104, 0.8135], ["O", 0.5968, 0.4048, 0.3309], ["O", 0.0672, 0.0431, 0.4108], ["O", 0.3232, 0.8836, 0.5655], ["O", 0.1197, 0.3462, 0.6819], ["O", 0.4092, 0.9674, 0.6742], ["O", 0.5282, 0.4512, 0.789], ["Zn", 0.3426, 0.3778, 0.607], ["O", 0.4667, 0.9577, 0.4595], ["O", 0.8824, 0.4397, 0.4901], ["Zn", 0.2295, 0.677, 0.7612], ["O", 0.5733, 0.2131, 0.5199], ["O", 0.5127, 0.4022, 0.573], ["Zn", 0.3443, 0.7951, 0.5004], ["O", 0.6557, 0.6965, 0.2655], ["Zn", 0.9054, 0.1021, 0.5742], ["Zn", 0.1453, 0.5609, 0.2866], ["Ta", 0.7372, 0.277, 0.6976], ["Zn", 0.8187, 0.4076, 0.3178], ["H", 0.7439, 0.4974, 0.2355], ["H", 0.4062, 0.327, 0.2036], ["H", 0.6183, 0.198, 0.2198], ["H", 0.3836, 0.6044, 0.235], ["H", 0.8252, 0.3198, 0.9047], ["H", 0.5408, 0.7076, 0.8976], ["H", 0.2256, 0.3674, 0.863], ["H", 0.0197, 0.1206, 0.9166]]}, "definitions": "The barrier for holes is the channel's valence edge less the insulator's, and that for electrons is the insulator's conduction edge less the channel's. By our own rule, the glass's valence edge passes over one filled level for every 20 anions, which in oxides usually puts it 0.2 to 0.7 eV under the highest, and with nitrogen can put it further. Its conduction edge passes over up to as many empty levels that are spread over fewer than ten atoms.", "run_times": ["r²SCAN and HSE06 on the channel in our DFT code, 2 runs (3 to 12 atoms): 22 to 28 s each on 16 vCPUs (AMD EPYC, Intel Xeon).", "melt, quench and vibrations of the glass with PET-MAD, 6 runs (115 atoms): 2,824 to 3,117 s each on 4 vCPUs (AMD EPYC).", "r²SCAN relaxation of the glass in our DFT code, 6 runs (115 atoms): 147 to 1,244 s each on 16 vCPUs (AMD EPYC, Intel Xeon).", "levels of the glass in our DFT code, once with HSE06 and twice with dielectric-dependent PBE0, 6 runs (115 atoms): 307 to 850 s each on 16 vCPUs (AMD EPYC, Intel Xeon).", "melt and quench of the film with PET-MAD, 16 runs (150 atoms): 2,291 to 3,642 s each on 4 vCPUs (AMD EPYC).", "relaxation of the sheet on the film with PET-MAD and D3, 16 runs (186 atoms): 314 to 884 s each on 4 vCPUs (AMD EPYC, Intel Xeon).", "r²SCAN+rVV10 relaxation of the stack in our DFT code, 16 runs (186 atoms): 72 to 226 s each on 16 vCPUs (AMD EPYC, Intel Xeon)."]}